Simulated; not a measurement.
{"molecule": "MoHF3", "what": "How trifluorohydridomolybdenum ionises, takes up an electron and breaks into ions, in the gas", "formula": "HF3Mo", "about": "Each species is calculated as one molecule in vacuum, in its lowest form found. Molecules are chosen to fill series, and some have never been made.", "series": ["The ions of MHF3, in the gas", "The ions of MoF3X, in the gas", "The ions of MoHₙF3, in the gas", "The ions of MoH₄₋ₙFₙ, in the gas", "The ions of MoHFₙ, in the gas", "Ions by the loss of H from MHF3, in the gas", "Ions by the loss of X from MoF3X, in the gas", "Ions by the loss of H from MoH₄₋ₙFₙ, in the gas", "Ions by the loss of H from MoHFₙ, in the gas", "Ions by the loss of F from MHF3, in the gas", "Ions by the loss of F from MoF3X, in the gas", "Ions by the loss of F from MoHₙF3, in the gas", "Ions by the loss of F from MoH₄₋ₙFₙ, in the gas", "Ions by the loss of F from MoHFₙ, in the gas"], "method": {"program": "PySCF 2.15.1, with density fitting. Our own code converges most of its orbitals, by direct minimisation, moves the atoms, and does some of its sums in a faster order.", "structures": "Relaxed in ωB97X-D3(BJ) and def2-TZVP (def2-SVP on C and H past 12 atoms), with core potentials beyond Kr, and with diffuse s and p functions for an anion. Differences of its forces gave the harmonic vibrations. Hirshfeld's charges and spins rest on spherical, spin-restricted Hartree–Fock atoms in their ground configurations, with fractional fillings.", "search": "A neutral's shapes, conformers and spins were searched with the learned potential OrbMol-v2, and then with DFT. Each ion was relaxed in its likely spins, first in def2-SVP, from the neutral's structure, from forms that the potential proposed and, with up to 8 atoms, from stretched and bent ones. It's the lowest form that any start reached, even if its bonds changed. Other isomers weren't searched for, and may lie lower.", "energies": "Differences of single points on those structures, with all electrons and scalar relativity (X2C), in x2c-TZVPPall with diffuse s, p and d functions (on H, x2c-TZVPall with a diffuse s). Each electronic state is the lowest found in ωB97X-D3(BJ), and the other methods start from it. Open shells are unrestricted, and so is a singlet where that was found to lower it. The main method is ωB97M-V, whose VV10 term is added after convergence, and B2GP-PLYP is a double hybrid. Each species has the spin that is lowest in ωB97M-V, unless all three other functionals put another lower. PBE0, and r²SCAN more so, tend to spread a hole or an extra electron too widely, which makes such ions too stable. An anion counts only if it holds its electron, in ωB97M-V and at its own structure, since the energy of one that doesn't depends on the basis.", "CCSD(T)": "On BHandHLYP's determinant of the same state, in x2c-QZVPPall with diffuse s to f functions (on H, x2c-TZVPPall with diffuse s and p). The empty orbitals are cut to the natural ones with fillings over about 10⁻⁴, and MP2 adds the rest. The valence is correlated, with the outer core of groups 1 to 12 and the filled d shell of groups 13 and 14. It isn't extrapolated to a complete basis.", "shared_terms": "Every method's value includes the same spin–orbit shift, from two-component X2C with Boettger's screening, in a split-valence basis, with 30% exact and 70% non-collinear Slater exchange, whose spin part is scaled where a transition metal's spin would otherwise change. In tests that scaling itself lowered a state by up to 0.14 eV (2% of an ionisation energy), and which states had it isn't recorded. The shift can also miss much of a degenerate level's lowering, which matters most in small radicals of heavy metals. Adiabatic values and thresholds are for 0 K, with the same unscaled zero-point energies. Vertical ones have none. An affinity is positive where the anion lies below the neutral.", "neutrals_whose_search_was_refined_in_PBE0-D3(BJ)_in_dft": ["MoHF3", "MoF3"]}, "checks_against_measurements": ["On 24 measured vertical ionisation energies of transition metals' compounds (d⁰ and d¹⁰ halides and oxides, metallocenes and two carbonyls), ωB97M-V is off by a mean of 0.22 eV (2.3%), which passes the limit of 5% that was set beforehand, as do its trends. It had no case like this one, so this counts as unchecked.", "On 23 measured adiabatic ionisation energies of transition metals' compounds (small oxides, carbonyls, Cp compounds and three monofluorides), ωB97M-V is off by a mean of 0.22 eV (2.9%), which passes the limit of 5% that was set beforehand, as do its trends. It had no case like this one, so this counts as unchecked.", "On 36 measured adiabatic electron affinities of transition metals' compounds (mostly oxides and carbonyls, with only two halides), ωB97M-V is off by a mean of 0.20 eV (9.8%), which passes the limit of 12% that was set beforehand, as do its trends. It had no case like this one, so this counts as unchecked.", "On 14 measured vertical detachment energies (two thirds of them of metal halides' closed-shell anions), ωB97M-V is off by a mean of 0.13 eV (2.7%), but that is too few to judge. It gave no value for 1 more. Its mean signed error is -2.0%, and its largest is 0.22 eV. Its differences between related molecules are 17% off, and 5 of the 5 that are clearly not zero have the right sign. The other methods' mean errors are PBE0-D3(BJ) 11.1% on 14, r²SCAN-D4 15.0% on 14, B2GP-PLYP-D3(BJ) 5.4% on 14, CCSD(T) 1.2% on 14.", "On 16 measured thresholds of dissociative ionisation (of halomethanes, three hydrides and three carbonyls), ωB97M-V is off by a mean of 0.25 eV (2.1%), which passes the limit of 3% that was set beforehand, as do its trends. It had no case like this one, so this counts as unchecked.", "Vertical affinities and the other thresholds have no check of their own."], "check_of_the_search": "120 of these molecules, of up to 25 atoms, were drawn at random and calculated again from other starts, with twice the search. Of 63 main-group ones, 59 kept their ionisation energies and adiabatic affinity within 0.05 eV (about 0.5% of an ionisation energy), and in 1 a value changed by over 0.2 eV or only one search found the ion. Of 57 with a transition metal, 54 kept their ionisation energies and adiabatic affinity within 0.05 eV (about 0.5% of an ionisation energy), and in none a value changed by over 0.2 eV or only one search found the ion.", "check_in_a_second_code": "Psi4 1.11 repeated ωB97M-V's single points for 56 small molecules drawn at random, from its own first guess and with no search for the electronic state. Of 99 adiabatic ionisation energies and affinities, 88 agree within 0.02 eV (about 0.2% of an ionisation energy, or 1% of an affinity), and 9 differ by over 0.1 eV. In 8 of those Psi4's total energies are the higher, as they would be if it stopped in a higher state. The median difference is 0.3 meV. ", "doubts": ["Some of these results are doubtful; see the notes after them."], "ionisation": {"vertical_ionisation_energy": {"eV": {"ωB97M-V": 9.94, "PBE0-D3(BJ)": 9.93, "r²SCAN-D4": 9.64, "B2GP-PLYP-D3(BJ)": 9.83, "CCSD(T)": 9.88}, "agreement": "They agree on its sign, and span 0.30 eV (3% of ωB97M-V's).", "of_which_eV": {"spin–orbit": -0.04}}, "adiabatic_ionisation_energy": {"eV": {"ωB97M-V": 9.56, "PBE0-D3(BJ)": 9.53, "r²SCAN-D4": 9.34, "B2GP-PLYP-D3(BJ)": 9.5, "CCSD(T)": 9.54}, "agreement": "They agree on its sign, and span 0.22 eV (2% of ωB97M-V's).", "of_which_eV": {"zero-point": 0.02, "spin–orbit": 0.0}}, "the_ion's_relaxation_from_the_neutral's_structure_in_ωB97M-V_eV": -0.44, "the_orbital_that_is_emptied_in_ωB97M-V": {"percent_on": {"Mo 4d": 77, "F 2p": 19, "beyond the free atoms' filled and partly filled shells": 4}, "rms_radius_Å": 1.2, "without_that_electron_it_is_a": "doublet"}}, "attachment": {"vertical_electron_affinity": {"eV": {"ωB97M-V": 0.63, "PBE0-D3(BJ)": 0.42, "r²SCAN-D4": 0.3, "B2GP-PLYP-D3(BJ)": 0.45, "CCSD(T)": 0.54}, "agreement": "They agree on its sign, and span 0.33 eV (52% of ωB97M-V's).", "of_which_eV": {"spin–orbit": 0.04}}, "adiabatic_electron_affinity": {"eV": {"ωB97M-V": 1.49, "PBE0-D3(BJ)": 1.4, "r²SCAN-D4": 1.31, "B2GP-PLYP-D3(BJ)": 1.43, "CCSD(T)": 1.51}, "agreement": "They agree on its sign, and span 0.20 eV (13% of ωB97M-V's).", "of_which_eV": {"zero-point": 0.07, "spin–orbit": 0.0}}, "anion's_vertical_detachment_energy": {"eV": {"ωB97M-V": 2.56, "PBE0-D3(BJ)": 2.51, "r²SCAN-D4": 2.29, "B2GP-PLYP-D3(BJ)": 2.51, "CCSD(T)": 2.56}, "agreement": "They agree on its sign, and span 0.27 eV (11% of ωB97M-V's).", "of_which_eV": {"spin–orbit": 0.0}}, "the_ion's_relaxation_from_the_neutral's_structure_in_ωB97M-V_eV": -0.84, "the_extra_electron's_orbital_in_the_relaxed_anion_in_ωB97M-V": {"percent_on": {"Mo 4d": 71, "F 2p": 16, "H 1s": 5, "Mo 5s": 4}, "rms_radius_Å": 1.4, "without_that_electron_it_is_a": "triplet"}}, "breaking": {"a_threshold_is": "The least energy that an electron has to bring, for two parts at rest in their lowest forms. An ion can appear later than that, since no barrier or rate of breaking is calculated, and attachment happens only at the molecule's resonances, which aren't calculated either. A negative threshold means that the step gives out energy. To break a bond into neutrals or an ion pair, an electron usually has to excite the molecule first, which can take several eV more than the energy given. Only the breaks that are listed were calculated, and another, such as one within a ligand or the loss of H2 or HX, may need less.", "breaks": [{"parts": [{"species": "MoF3", "name": "molybdenum trifluoride", "spins": {"MoF3": "quartet", "MoF3⁺": "triplet", "MoF3⁻": "quintet"}, "in_ωB97M-V_eV": {"adiabatic ionisation energy": 9.54, "adiabatic electron affinity": 1.19}}, {"species": "H", "name": "hydrogen atom", "spins": {"H": "doublet", "H⁺": "singlet", "H⁻": "singlet"}, "in_ωB97M-V_eV": {"adiabatic ionisation energy": 13.45, "adiabatic electron affinity": 0.76}}], "thresholds": [{"bond dissociation energy at 0 K": "MoHF3 → MoF3 + H", "eV": {"ωB97M-V": 2.44, "PBE0-D3(BJ)": 2.36, "r²SCAN-D4": 2.53, "B2GP-PLYP-D3(BJ)": 2.38, "CCSD(T)": 2.43}, "agreement": "They agree on its sign, and span 0.17 eV (7% of ωB97M-V's).", "of_which_eV": {"zero-point": -0.2, "spin–orbit": 0.0}}, {"dissociative ionisation": "e⁻ + MoHF3 → MoF3⁺ + H + 2 e⁻", "eV": {"ωB97M-V": 11.97, "PBE0-D3(BJ)": 11.89, "r²SCAN-D4": 11.84, "B2GP-PLYP-D3(BJ)": 11.88, "CCSD(T)": 11.99}, "agreement": "They agree on its sign, and span 0.15 eV (1% of ωB97M-V's).", "of_which_eV": {"zero-point": -0.19, "spin–orbit": -0.01}, "dissociation_energy_of_MoHF3⁺_into_these_in_ωB97M-V_eV": 2.41}, {"dissociative ionisation": "e⁻ + MoHF3 → MoF3 + H⁺ + 2 e⁻", "eV": {"ωB97M-V": 15.89, "PBE0-D3(BJ)": 16.0, "r²SCAN-D4": 16.14, "B2GP-PLYP-D3(BJ)": 15.96, "CCSD(T)": 16.03}, "agreement": "They agree on its sign, and span 0.25 eV (2% of ωB97M-V's).", "of_which_eV": {"zero-point": -0.2, "spin–orbit": 0.0}, "dissociation_energy_of_MoHF3⁺_into_these_in_ωB97M-V_eV": 6.33}, {"dissociative attachment": "e⁻ + MoHF3 → MoF3⁻ + H", "eV": {"ωB97M-V": 1.24, "PBE0-D3(BJ)": 1.16, "r²SCAN-D4": 1.36, "B2GP-PLYP-D3(BJ)": 1.16, "CCSD(T)": 1.16}, "agreement": "They agree on its sign, and span 0.20 eV (16% of ωB97M-V's).", "of_which_eV": {"zero-point": -0.23, "spin–orbit": 0.0}, "dissociation_energy_of_MoHF3⁻_into_these_in_ωB97M-V_eV": 2.74}, {"dissociative attachment": "e⁻ + MoHF3 → MoF3 + H⁻", "eV": {"ωB97M-V": 1.67, "PBE0-D3(BJ)": 1.78, "r²SCAN-D4": 1.85, "B2GP-PLYP-D3(BJ)": 1.87, "CCSD(T)": 1.71}, "agreement": "They agree on its sign, and span 0.20 eV (12% of ωB97M-V's).", "of_which_eV": {"zero-point": -0.2, "spin–orbit": 0.0}, "dissociation_energy_of_MoHF3⁻_into_these_in_ωB97M-V_eV": 3.17}, {"ion pair": "e⁻ + MoHF3 → MoF3⁺ + H⁻ + e⁻", "eV": {"ωB97M-V": 11.21, "PBE0-D3(BJ)": 11.3, "r²SCAN-D4": 11.17, "B2GP-PLYP-D3(BJ)": 11.37, "CCSD(T)": 11.27}, "agreement": "They agree on its sign, and span 0.20 eV (2% of ωB97M-V's).", "of_which_eV": {"zero-point": -0.19, "spin–orbit": -0.01}}]}, {"parts": [{"species": "MoHF2", "name": "difluorohydridomolybdenum", "spins": {"MoHF2": "quartet", "MoHF2⁺": "triplet", "MoHF2⁻": "quintet"}, "in_ωB97M-V_eV": {"adiabatic ionisation energy": 9.03, "adiabatic electron affinity": 1.33}}, {"species": "F", "name": "fluorine atom", "spins": {"F": "doublet", "F⁺": "triplet", "F⁻": "singlet"}, "in_ωB97M-V_eV": {"adiabatic ionisation energy": 17.43, "adiabatic electron affinity": 3.34}}], "thresholds": [{"bond dissociation energy at 0 K": "MoHF3 → MoHF2 + F", "eV": {"ωB97M-V": 5.18, "PBE0-D3(BJ)": 5.1, "r²SCAN-D4": 5.35, "B2GP-PLYP-D3(BJ)": 5.2, "CCSD(T)": 5.17}, "agreement": "They agree on its sign, and span 0.25 eV (5% of ωB97M-V's).", "of_which_eV": {"zero-point": -0.09, "spin–orbit": 0.0}}, {"dissociative ionisation": "e⁻ + MoHF3 → MoHF2⁺ + F + 2 e⁻", "eV": {"ωB97M-V": 14.21, "PBE0-D3(BJ)": 14.14, "r²SCAN-D4": 14.25, "B2GP-PLYP-D3(BJ)": 14.18, "CCSD(T)": 14.18}, "agreement": "They agree on its sign, and span 0.11 eV (1% of ωB97M-V's).", "of_which_eV": {"zero-point": -0.07, "spin–orbit": -0.01}, "dissociation_energy_of_MoHF3⁺_into_these_in_ωB97M-V_eV": 4.64}, {"dissociative ionisation": "e⁻ + MoHF3 → MoHF2 + F⁺ + 2 e⁻", "eV": {"ωB97M-V": 22.61, "PBE0-D3(BJ)": 22.53, "r²SCAN-D4": 22.88, "B2GP-PLYP-D3(BJ)": 22.57, "CCSD(T)": 22.5}, "agreement": "They agree on its sign, and span 0.38 eV (2% of ωB97M-V's).", "of_which_eV": {"zero-point": -0.09, "spin–orbit": 0.0}, "dissociation_energy_of_MoHF3⁺_into_these_in_ωB97M-V_eV": 13.04}, {"dissociative attachment": "e⁻ + MoHF3 → MoHF2⁻ + F", "eV": {"ωB97M-V": 3.85, "PBE0-D3(BJ)": 3.77, "r²SCAN-D4": 4.06, "B2GP-PLYP-D3(BJ)": 3.87, "CCSD(T)": 3.78}, "agreement": "They agree on its sign, and span 0.29 eV (8% of ωB97M-V's).", "of_which_eV": {"zero-point": -0.15, "spin–orbit": 0.0}, "dissociation_energy_of_MoHF3⁻_into_these_in_ωB97M-V_eV": 5.34}, {"dissociative attachment": "e⁻ + MoHF3 → MoHF2 + F⁻", "eV": {"ωB97M-V": 1.84, "PBE0-D3(BJ)": 1.88, "r²SCAN-D4": 2.07, "B2GP-PLYP-D3(BJ)": 1.84, "CCSD(T)": 1.83}, "agreement": "They agree on its sign, and span 0.24 eV (13% of ωB97M-V's).", "of_which_eV": {"zero-point": -0.09, "spin–orbit": 0.0}, "dissociation_energy_of_MoHF3⁻_into_these_in_ωB97M-V_eV": 3.33}, {"ion pair": "e⁻ + MoHF3 → MoHF2⁺ + F⁻ + e⁻", "eV": {"ωB97M-V": 10.87, "PBE0-D3(BJ)": 10.92, "r²SCAN-D4": 10.96, "B2GP-PLYP-D3(BJ)": 10.82, "CCSD(T)": 10.83}, "agreement": "They agree on its sign, and span 0.14 eV (1% of ωB97M-V's).", "of_which_eV": {"zero-point": -0.07, "spin–orbit": -0.01}}]}], "notes": ["In ωB97M-V the lowest dissociative ionisation here is e⁻ + MoHF3 → MoF3⁺ + H + 2 e⁻, at 11.97 eV. It's the lowest in the other methods too.", "In ωB97M-V the lowest dissociative attachment here is e⁻ + MoHF3 → MoF3⁻ + H, at 1.24 eV. It's the lowest in the other methods too."]}, "structures": [{"species": "MoHF3", "spin": "triplet", "⟨S²⟩_in_ωB97M-V": 2.01, "spins_relaxed": ["singlet", "triplet"], "electronic_energies_of_other_low_spins_over_this_one_eV": {"singlet": {"ωB97M-V": 0.39, "PBE0-D3(BJ)": 0.42, "r²SCAN-D4": 0.44, "B2GP-PLYP-D3(BJ)": 0.43, "note": "This is a mixture of spins (⟨S²⟩ is 1.00 in ωB97M-V), so the pure singlet's gap may differ much. It's probably about twice as large."}}, "in_ωB97X-D3(BJ)": {"parts": [{"part": "Mo", "count": 1, "Hirshfeld_charge_e": 0.85, "Hirshfeld_spin": 1.71}, {"part": "H", "count": 1, "distances_Å": {"Mo–H": 1.651}, "Hirshfeld_charge_e": -0.09, "Hirshfeld_spin": 0.02}, {"part": "F", "count": 3, "distances_Å": {"Mo–F": 1.845}, "Hirshfeld_charge_e": -0.25, "Hirshfeld_spin": 0.09}], "angles_degrees": {"F–Mo–F": [118], "F–Mo–H": [98]}, "zero_point_energy_eV": 0.353, "harmonic_wavenumbers_cm⁻¹": "167 169 171 491 500 698 716 717 2068", "atoms_Å": "Mo 0.000 0.000 0.000; H 0.765 -1.175 -0.872; F 1.125 1.406 -0.400; F 0.137 -0.774 1.669; F -1.636 -0.062 -0.850"}}, {"species": "MoHF3⁺", "spin": "doublet", "⟨S²⟩_in_ωB97M-V": 0.75, "spins_relaxed": ["doublet", "quartet"], "starts_relaxed": {"by the learned potential": 26, "by DFT": 10}, "in_ωB97X-D3(BJ)": {"parts": [{"part": "Mo", "count": 1, "Hirshfeld_charge_e": 1.25, "Hirshfeld_spin": 0.84}, {"part": "H", "count": 1, "distances_Å": {"Mo–H": 1.646}, "Hirshfeld_charge_e": 0.02, "Hirshfeld_spin": 0.01}, {"part": "F", "count": 2, "distances_Å": {"Mo–F": 1.761}, "Hirshfeld_charge_e": -0.08, "Hirshfeld_spin": 0.03}, {"part": "F", "count": 1, "distances_Å": {"Mo–F": 1.782}, "Hirshfeld_charge_e": -0.11, "Hirshfeld_spin": 0.12}], "angles_degrees": {"F–Mo–F": [108, 112, 131], "F–Mo–H": [99, 100]}, "zero_point_energy_eV": 0.377, "harmonic_wavenumbers_cm⁻¹": "47 155 209 466 608 810 815 845 2132", "atoms_Å": "Mo 0.000 0.000 0.000; H 0.702 -1.200 -0.881; F 0.932 1.386 -0.559; F -0.060 -0.786 1.571; F -1.594 0.054 -0.795"}}, {"species": "MoHF3⁻", "spin": "quartet", "⟨S²⟩_in_ωB97M-V": 3.76, "spins_relaxed": ["doublet", "quartet"], "electronic_energies_of_other_low_spins_over_this_one_eV": {"doublet": {"ωB97M-V": 0.24, "PBE0-D3(BJ)": 0.41, "r²SCAN-D4": 0.44, "B2GP-PLYP-D3(BJ)": 0.4}}, "starts_relaxed": {"by the learned potential": 44, "by DFT": 19}, "in_ωB97X-D3(BJ)": {"parts": [{"part": "Mo", "count": 1, "Hirshfeld_charge_e": 0.42, "Hirshfeld_spin": 2.65}, {"part": "H", "count": 1, "distances_Å": {"Mo–H": 1.724}, "Hirshfeld_charge_e": -0.2, "Hirshfeld_spin": 0.04}, {"part": "F", "count": 3, "distances_Å": {"Mo–F": 1.966}, "Hirshfeld_charge_e": -0.41, "Hirshfeld_spin": 0.11}], "angles_degrees": {"F–Mo–F": [86, 131, 132], "F–Mo–H": [90, 109]}, "zero_point_energy_eV": 0.286, "harmonic_wavenumbers_cm⁻¹": "79 152 230 258 487 489 558 580 1773", "atoms_Å": "Mo 0.000 0.000 0.000; H 0.752 -1.155 -1.036; F 1.225 1.518 0.243; F 0.423 -0.446 1.869; F -1.666 -0.166 -1.036"}}], "notes_on_the_results": {"doubts": ["The triplet of MoF3⁻ lies too close to its quintet to be sure of its spin."]}, "run_times": ["ωB97X-D3(BJ) relaxations of a neutral species, with its vibrations, and its single points in four functionals and with spin–orbit coupling, and its ions at that structure, its Hartree–Fock orbitals and its dipole in small fields, in PySCF, 5 runs (1 to 5 atoms): 6 to 679 s each on 4 vCPUs (AMD EPYC).", "CCSD(T) in a quadruple-zeta basis, in PySCF, 12 runs (4 to 5 atoms): 152 to 645 s each on 16 vCPUs (AMD EPYC, Intel Xeon).", "search over the ions' shapes, conformers and spins, with the learned potential OrbMol-v2, 3 runs (4 to 5 atoms): 22 to 26 s each on 4 vCPUs (AMD EPYC, Intel Xeon).", "ωB97X-D3(BJ) relaxations of a cation, with its vibrations, and its single points in four functionals and with spin–orbit coupling, in PySCF, 5 runs (1 to 5 atoms): 4 to 513 s each on 4 vCPUs (AMD EPYC).", "ωB97X-D3(BJ) relaxations of an anion, with its vibrations, and its single points in four functionals and with spin–orbit coupling, in PySCF, 5 runs (1 to 5 atoms): 4 to 872 s each on 4 vCPUs (AMD EPYC, Intel Xeon).", "CCSD(T) in a quadruple-zeta basis, in PySCF, 6 runs (1 atoms): 4 to 8 s each on 4 vCPUs (AMD EPYC).", "search over shapes, conformers and spins, with the learned potential OrbMol-v2 (4 atoms): 14 s on 4 vCPUs (AMD EPYC).", "CCSD(T) in a quadruple-zeta basis, in PySCF, 6 runs (4 atoms): 138 to 440 s each on 8 vCPUs (AMD EPYC)."]}